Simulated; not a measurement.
{"material": "amorphous Ge₂Sc₂O₇ on 4H-SiC", "family": "amorphous insulators on GaN and silicon carbide", "design": {"channel": "4H-SiC", "host": "Ge", "guest": "Sc", "share": 0.5, "nitrogen": 0}, "what": "one periodic stack of amorphous Ge₂Sc₂O₇ and 4H-SiC(0001), with two interfaces", "formula": "Sc18C120Ge18H24O75Si120", "method": "Quenched from the melt with the learned potential PET-MAD, and partly relaxed in r²SCAN with the channel's inner planes held. The barriers use this stack's line-up, HSE06 edges for the channel, and dielectric-dependent PBE0 edges for the vibrating glass. The channel is two mirrored halves, whose backs are capped with hydrogen and face each other across a gap.", "check_against_measurements": {"summary": "Barriers for holes were compared with 18 photoemission values from three groups, mostly of simple oxides on GaN. A change of insulator within one group's values was 0.63 eV off, against 1.03 eV for predicting no change, but among the metal oxides alone it was hardly better than predicting no change. Barriers for electrons failed the same check (1.6 eV off, no better than no change), and oxynitrides, the interface's own dipole and the other properties are unchecked.", "properties": {"barrier for holes": {"bar": "missed, with an error in a change of 0.63 eV, where 0.5 was allowed and predicting no change gives 1.03", "least_change_taken_as_resolved": "0.65 eV"}}, "failed": {"barrier for electrons": "an error in a change of 1.63 eV, against a bar of 0.50 and 1.60 for predicting no change"}}, "known_limit": "Against 12 measured cases on GaN and SiC, ten of this method's conduction edges were within about 0.8 eV, as often high as low. MgO's was about 3 eV too low, and that of an oxide of Al and Ti 1.5 eV too high. So a change in the barrier for electrons between insulators was no better than predicting none.", "caveats": ["By our own rule, a cell is partly crystallised if its cations' strongest Bragg peak is over half a perfect crystal's. Glassy ones have 0.15 to 0.4 of it, and some lie between.", "The hybrid's gaps of these glasses can miss those of real films by about 2 eV either way. Silica's is 9.9 eV against a measured 8.9 (Afanas'ev and Stesmans, 2000), and MgO's barriers on GaN are 2.3 eV for holes and 0.1 for electrons, against a measured 1.2 and 2.8 (Supardan and colleagues, 2019)."], "quench_ps": 14.4, "partly_crystallised": false, "strongest_bragg_peak_of_the_cations": 0.187, "barriers_ev": {"electrons": 0.267, "holes": 2.587}, "r2scan_gap_at_one_k_point_ev": 2.832, "largest_force_left_ev_angstrom": 0.315, "structure_from_learned_potential": {"lattice_angstrom": [[9.228, 5.328, 0.0], [-9.228, 5.328, 0.0], [0.0, 0.0, 45.0]], "sites_fractional": [["Si", 0.998, 0.5061, 0.6096], ["Si", 0.1694, 0.8384, 0.6079], ["Si", 0.0008, 0.0014, 0.608], ["Si", 0.1681, 0.3389, 0.6108], ["Si", 0.3343, 0.6709, 0.6076], ["Si", 0.3337, 0.1724, 0.6109], ["Si", 0.4972, 0.5013, 0.6091], ["Si", 0.6622, 0.8359, 0.6108], ["Si", 0.5002, 0.0023, 0.6087], ["Si", 0.6658, 0.3327, 0.6084], ["Si", 0.8377, 0.6733, 0.6089], ["Si", 0.831, 0.1705, 0.6094], ["C", 0.1661, 0.6694, 0.5948], ["C", 0.3356, 0.0059, 0.5955], ["C", 0.1666, 0.1711, 0.5957], ["C", 0.3322, 0.5022, 0.5946], ["C", 0.5006, 0.8374, 0.5943], ["C", 0.5006, 0.3359, 0.5953], ["C", 0.6674, 0.6708, 0.5967], ["C", 0.8318, 0.0018, 0.5963], ["C", 0.6656, 0.1679, 0.5944], ["C", 0.8311, 0.5028, 0.5953], ["C", 0.0015, 0.8364, 0.5938], ["C", 0.0001, 0.3378, 0.5965], ["Si", 0.1663, 0.6668, 0.553], ["Si", 0.3339, 0.0014, 0.5533], ["Si", 0.167, 0.1678, 0.5536], ["Si", 0.3327, 0.4997, 0.5531], ["Si", 0.5005, 0.8342, 0.5528], ["Si", 0.4999, 0.3335, 0.5534], ["Si", 0.6668, 0.6676, 0.5538], ["Si", 0.8327, 0.0001, 0.5536], ["Si", 0.6663, 0.1667, 0.5528], ["Si", 0.8328, 0.5005, 0.5532], ["Si", 0.0002, 0.8337, 0.5525], ["Si", 0.0004, 0.3342, 0.5538], ["C", 0.1667, 0.5, 0.5392], ["C", 0.3333, 0.8333, 0.5392], ["C", 0.1667, 1.0, 0.5392], ["C", 0.3333, 0.3333, 0.5392], ["C", 0.5, 0.6667, 0.5392], ["C", 0.5, 0.1667, 0.5392], ["C", 0.6667, 0.5, 0.5392], ["C", 0.8333, 0.8333, 0.5392], ["C", 0.6667, 1.0, 0.5392], ["C", 0.8333, 0.3333, 0.5392], ["C", 0.0, 0.6667, 0.5392], ["C", 0.0, 0.1667, 0.5392], ["Si", 0.1667, 0.5, 0.4971], ["Si", 0.3333, 0.8333, 0.4971], ["Si", 0.1667, 1.0, 0.4971], ["Si", 0.3333, 0.3333, 0.4971], ["Si", 0.5, 0.6667, 0.4971], ["Si", 0.5, 0.1667, 0.4971], ["Si", 0.6667, 0.5, 0.4971], ["Si", 0.8333, 0.8333, 0.4971], ["Si", 0.6667, 1.0, 0.4971], ["Si", 0.8333, 0.3333, 0.4971], ["Si", 0.0, 0.6667, 0.4971], ["Si", 0.0, 0.1667, 0.4971], ["C", 0.1667, 0.6667, 0.4831], ["C", 0.3333, 0.0, 0.4831], ["C", 0.1667, 0.1667, 0.4831], ["C", 0.3333, 0.5, 0.4831], ["C", 0.5, 0.8333, 0.4831], ["C", 0.5, 0.3333, 0.4831], ["C", 0.6667, 0.6667, 0.4831], ["C", 0.8333, 0.0, 0.4831], ["C", 0.6667, 0.1667, 0.4831], ["C", 0.8333, 0.5, 0.4831], ["C", 0.0, 0.8333, 0.4831], ["C", 0.0, 0.3333, 0.4831], ["Si", 0.1667, 0.6667, 0.4411], ["Si", 0.3333, 0.0, 0.4411], ["Si", 0.1667, 0.1667, 0.4411], ["Si", 0.3333, 0.5, 0.4411], ["Si", 0.5, 0.8333, 0.4411], ["Si", 0.5, 0.3333, 0.4411], ["Si", 0.6667, 0.6667, 0.4411], ["Si", 0.8333, 0.0, 0.4411], ["Si", 0.6667, 0.1667, 0.4411], ["Si", 0.8333, 0.5, 0.4411], ["Si", 0.0, 0.8333, 0.4411], ["Si", 0.0, 0.3333, 0.4411], ["C", 1.0, 0.5, 0.4273], ["C", 0.1667, 0.8333, 0.4273], ["C", 0.0, 0.0, 0.4273], ["C", 0.1667, 0.3333, 0.4273], ["C", 0.3333, 0.6667, 0.4273], ["C", 0.3333, 0.1667, 0.4273], ["C", 0.5, 0.5, 0.4273], ["C", 0.6667, 0.8333, 0.4273], ["C", 0.5, 1.0, 0.4273], ["C", 0.6667, 0.3333, 0.4273], ["C", 0.8333, 0.6667, 0.4273], ["C", 0.8333, 0.1667, 0.4273], ["Si", 1.0, 0.5, 0.3852], ["Si", 0.1667, 0.8333, 0.3852], ["Si", 0.0, 0.0, 0.3852], ["Si", 0.1667, 0.3333, 0.3852], ["Si", 0.3333, 0.6667, 0.3852], ["Si", 0.3333, 0.1667, 0.3852], ["Si", 0.5, 0.5, 0.3852], ["Si", 0.6667, 0.8333, 0.3852], ["Si", 0.5, 1.0, 0.3852], ["Si", 0.6667, 0.3333, 0.3852], ["Si", 0.8333, 0.6667, 0.3852], ["Si", 0.8333, 0.1667, 0.3852], ["C", 0.1667, 0.6667, 0.3712], ["C", 0.3333, 0.0, 0.3712], ["C", 0.1667, 0.1667, 0.3712], ["C", 0.3333, 0.5, 0.3712], ["C", 0.5, 0.8333, 0.3712], ["C", 0.5, 0.3333, 0.3712], ["C", 0.6667, 0.6667, 0.3712], ["C", 0.8333, 0.0, 0.3712], ["C", 0.6667, 0.1667, 0.3712], ["C", 0.8333, 0.5, 0.3712], ["C", 0.0, 0.8333, 0.3712], ["C", 0.0, 0.3333, 0.3712], ["H", 0.1667, 0.6667, 0.3474], ["H", 0.3333, 0.0, 0.3474], ["H", 0.1667, 0.1667, 0.3474], ["H", 0.3333, 0.5, 0.3474], ["H", 0.5, 0.8333, 0.3474], ["H", 0.5, 0.3333, 0.3474], ["H", 0.6667, 0.6667, 0.3474], ["H", 0.8333, 0.0, 0.3474], ["H", 0.6667, 0.1667, 0.3474], ["H", 0.8333, 0.5, 0.3474], ["H", 0.0, 0.8333, 0.3474], ["H", 0.0, 0.3333, 0.3474], ["Si", 0.0032, 0.5069, 0.9997], ["Si", 0.1672, 0.8349, 0.0013], ["Si", 0.0024, 0.0007, 0.0012], ["Si", 0.1607, 0.3324, 0.9983], ["Si", 0.3323, 0.6692, 0.9997], ["Si", 0.3315, 0.1719, 0.9997], ["Si", 0.4999, 0.4988, 0.9977], ["Si", 0.6672, 0.835, 0.0004], ["Si", 0.4995, 0.0019, 0.0015], ["Si", 0.6638, 0.334, 0.9989], ["Si", 0.8316, 0.6681, 0.9989], ["Si", 0.8336, 0.1702, 0.0013], ["C", 0.1678, 0.6694, 0.0146], ["C", 0.3329, 0.0036, 0.0134], ["C", 0.1656, 0.1699, 0.0142], ["C", 0.3309, 0.4999, 0.0118], ["C", 0.4996, 0.8339, 0.0142], ["C", 0.499, 0.3341, 0.0142], ["C", 0.6652, 0.6677, 0.0131], ["C", 0.8345, 0.0026, 0.0139], ["C", 0.6668, 0.1684, 0.0144], ["C", 0.8333, 0.5015, 0.0127], ["C", 0.9998, 0.8331, 0.0145], ["C", 0.9987, 0.3373, 0.0135], ["Si", 0.1667, 0.6669, 0.0563], ["Si", 0.3334, 0.0011, 0.0559], ["Si", 0.167, 0.1679, 0.0559], ["Si", 0.333, 0.4996, 0.0549], ["Si", 0.4998, 0.8329, 0.0561], ["Si", 0.4998, 0.3336, 0.0556], ["Si", 0.6661, 0.6664, 0.0554], ["Si", 0.8335, 0.0004, 0.0561], ["Si", 0.6668, 0.1673, 0.0562], ["Si", 0.8332, 0.5002, 0.0553], ["Si", 0.9997, 0.8329, 0.0561], ["Si", 0.9999, 0.3342, 0.0559], ["C", 0.1667, 0.5, 0.0698], ["C", 0.3333, 0.8333, 0.0698], ["C", 0.1667, 1.0, 0.0698], ["C", 0.3333, 0.3333, 0.0698], ["C", 0.5, 0.6667, 0.0698], ["C", 0.5, 0.1667, 0.0698], ["C", 0.6667, 0.5, 0.0698], ["C", 0.8333, 0.8333, 0.0698], ["C", 0.6667, 1.0, 0.0698], ["C", 0.8333, 0.3333, 0.0698], ["C", 0.0, 0.6667, 0.0698], ["C", 0.0, 0.1667, 0.0698], ["Si", 0.1667, 0.5, 0.1119], ["Si", 0.3333, 0.8333, 0.1119], ["Si", 0.1667, 1.0, 0.1119], ["Si", 0.3333, 0.3333, 0.1119], ["Si", 0.5, 0.6667, 0.1119], ["Si", 0.5, 0.1667, 0.1119], ["Si", 0.6667, 0.5, 0.1119], ["Si", 0.8333, 0.8333, 0.1119], ["Si", 0.6667, 1.0, 0.1119], ["Si", 0.8333, 0.3333, 0.1119], ["Si", 0.0, 0.6667, 0.1119], ["Si", 0.0, 0.1667, 0.1119], ["C", 0.1667, 0.6667, 0.1259], ["C", 0.3333, 0.0, 0.1259], ["C", 0.1667, 0.1667, 0.1259], ["C", 0.3333, 0.5, 0.1259], ["C", 0.5, 0.8333, 0.1259], ["C", 0.5, 0.3333, 0.1259], ["C", 0.6667, 0.6667, 0.1259], ["C", 0.8333, 0.0, 0.1259], ["C", 0.6667, 0.1667, 0.1259], ["C", 0.8333, 0.5, 0.1259], ["C", 0.0, 0.8333, 0.1259], ["C", 0.0, 0.3333, 0.1259], ["Si", 0.1667, 0.6667, 0.1679], ["Si", 0.3333, 0.0, 0.1679], ["Si", 0.1667, 0.1667, 0.1679], ["Si", 0.3333, 0.5, 0.1679], ["Si", 0.5, 0.8333, 0.1679], ["Si", 0.5, 0.3333, 0.1679], ["Si", 0.6667, 0.6667, 0.1679], ["Si", 0.8333, 0.0, 0.1679], ["Si", 0.6667, 0.1667, 0.1679], ["Si", 0.8333, 0.5, 0.1679], ["Si", 0.0, 0.8333, 0.1679], ["Si", 0.0, 0.3333, 0.1679], ["C", 1.0, 0.5, 0.1817], ["C", 0.1667, 0.8333, 0.1817], ["C", 0.0, 0.0, 0.1817], ["C", 0.1667, 0.3333, 0.1817], ["C", 0.3333, 0.6667, 0.1817], ["C", 0.3333, 0.1667, 0.1817], ["C", 0.5, 0.5, 0.1817], ["C", 0.6667, 0.8333, 0.1817], ["C", 0.5, 1.0, 0.1817], ["C", 0.6667, 0.3333, 0.1817], ["C", 0.8333, 0.6667, 0.1817], ["C", 0.8333, 0.1667, 0.1817], ["Si", 1.0, 0.5, 0.2238], ["Si", 0.1667, 0.8333, 0.2238], ["Si", 0.0, 0.0, 0.2238], ["Si", 0.1667, 0.3333, 0.2238], ["Si", 0.3333, 0.6667, 0.2238], ["Si", 0.3333, 0.1667, 0.2238], ["Si", 0.5, 0.5, 0.2238], ["Si", 0.6667, 0.8333, 0.2238], ["Si", 0.5, 1.0, 0.2238], ["Si", 0.6667, 0.3333, 0.2238], ["Si", 0.8333, 0.6667, 0.2238], ["Si", 0.8333, 0.1667, 0.2238], ["C", 0.1667, 0.6667, 0.2378], ["C", 0.3333, 0.0, 0.2378], ["C", 0.1667, 0.1667, 0.2378], ["C", 0.3333, 0.5, 0.2378], ["C", 0.5, 0.8333, 0.2378], ["C", 0.5, 0.3333, 0.2378], ["C", 0.6667, 0.6667, 0.2378], ["C", 0.8333, 0.0, 0.2378], ["C", 0.6667, 0.1667, 0.2378], ["C", 0.8333, 0.5, 0.2378], ["C", 0.0, 0.8333, 0.2378], ["C", 0.0, 0.3333, 0.2378], ["H", 0.1667, 0.6667, 0.2616], ["H", 0.3333, 0.0, 0.2616], ["H", 0.1667, 0.1667, 0.2616], ["H", 0.3333, 0.5, 0.2616], ["H", 0.5, 0.8333, 0.2616], ["H", 0.5, 0.3333, 0.2616], ["H", 0.6667, 0.6667, 0.2616], ["H", 0.8333, 0.0, 0.2616], ["H", 0.6667, 0.1667, 0.2616], ["H", 0.8333, 0.5, 0.2616], ["H", 0.0, 0.8333, 0.2616], ["H", 0.0, 0.3333, 0.2616], ["Ge", 0.2662, 0.3908, 0.8239], ["O", 0.0069, 0.9892, 0.6444], ["O", 0.4571, 0.1488, 0.9117], ["O", 0.3362, 0.1874, 0.6468], ["O", 0.651, 0.0221, 0.9125], ["Ge", 0.7109, 0.2014, 0.6719], ["Sc", 0.1664, 0.7026, 0.8785], ["O", 0.029, 0.5218, 0.9627], ["O", 0.0124, 0.6815, 0.8006], ["O", 0.2215, 0.8724, 0.856], ["O", 0.3752, 0.7699, 0.7636], ["O", 0.0426, 0.2439, 0.9022], ["Sc", 0.962, 0.3547, 0.9327], ["O", 0.3416, 0.8248, 0.9092], ["O", 0.2896, 0.0503, 0.8044], ["O", 0.8396, 0.6478, 0.7493], ["Sc", 0.1282, 0.163, 0.6767], ["O", 0.7833, 0.324, 0.7462], ["O", 0.6457, 0.4271, 0.863], ["O", 0.0467, 0.0095, 0.7633], ["O", 0.0599, 0.5545, 0.7431], ["O", 0.2248, 0.4582, 0.7152], ["O", 0.666, 0.3202, 0.6454], ["O", 0.8237, 0.1657, 0.963], ["O", 0.8172, 0.2867, 0.8497], ["Ge", 0.03, 0.8426, 0.6646], ["O", 0.0848, 0.9649, 0.6944], ["O", 0.9455, 0.6022, 0.8594], ["O", 0.1262, 0.3108, 0.9621], ["O", 0.5723, 0.2095, 0.6955], ["O", 0.9808, 0.1722, 0.7025], ["Ge", 0.2004, 0.6999, 0.9412], ["Sc", 0.5459, 0.9713, 0.7742], ["Sc", 0.812, 0.0098, 0.7232], ["O", 0.0107, 0.698, 0.6926], ["Ge", 0.7014, 0.0982, 0.8476], ["O", 0.3098, 0.2599, 0.7017], ["Sc", 0.9995, 0.0631, 0.8725], ["O", 0.5291, 0.027, 0.8631], ["O", 0.7149, 0.4294, 0.8018], ["Ge", 0.8037, 0.4196, 0.8704], ["O", 0.5104, 0.0041, 0.6459], ["Ge", 0.5287, 0.876, 0.6692], ["O", 0.7072, 0.9383, 0.764], ["O", 0.3202, 0.179, 0.963], ["Ge", 0.929, 0.712, 0.8293], ["O", 0.8387, 0.6808, 0.9631], ["O", 0.5405, 0.3825, 0.738], ["Ge", 0.6099, 0.2664, 0.7337], ["Ge", 0.4111, 0.6415, 0.7805], ["Ge", 0.6252, 0.4788, 0.8261], ["O", 0.5089, 0.0003, 0.9649], ["Ge", 0.6626, 0.0034, 0.95], ["O", 0.8027, 0.8272, 0.7152], ["Sc", 0.2825, 0.0698, 0.7618], ["O", 0.5357, 0.7462, 0.8078], ["O", 0.1686, 0.5295, 0.9106], ["O", 0.6525, 0.3247, 0.9632], ["O", 0.4754, 0.5683, 0.754], ["Ge", 0.8801, 0.5309, 0.6747], ["O", 0.4828, 0.4938, 0.645], ["Sc", 0.5001, 0.3502, 0.6745], ["Sc", 0.4978, 0.3236, 0.9377], ["Sc", 0.9917, 0.8229, 0.9387], ["O", 0.442, 0.4182, 0.8208], ["Sc", 0.2363, 0.723, 0.7282], ["O", 0.2388, 0.4556, 0.8583], ["O", 0.3274, 0.6817, 0.9631], ["O", 0.3235, 0.3426, 0.9128], ["O", 0.1721, 0.8481, 0.644], ["O", 0.644, 0.8343, 0.6474], ["Sc", 0.9935, 0.837, 0.732], ["O", 0.6666, 0.0267, 0.6927], ["O", 0.9909, 0.5225, 0.6455], ["O", 0.1673, 0.8276, 0.9641], ["O", 0.8645, 0.3612, 0.6894], ["O", 0.0158, 0.997, 0.9651], ["O", 0.8376, 0.3911, 0.9064], ["O", 0.2009, 0.8804, 0.7412], ["Sc", 0.998, 0.3578, 0.7241], ["O", 0.9994, 0.9011, 0.8368], ["Sc", 0.887, 0.5201, 0.7711], ["O", 0.0212, 0.9775, 0.9087], ["Ge", 0.4803, 0.009, 0.9012], ["O", 0.2541, 0.5092, 0.7983], ["O", 0.1766, 0.3475, 0.6476], ["Sc", 0.6722, 0.6132, 0.7235], ["O", 0.6736, 0.8559, 0.9635], ["O", 0.3473, 0.6832, 0.6434], ["O", 0.2054, 0.1445, 0.8593], ["O", 0.5037, 0.4858, 0.9624], ["O", 0.0698, 0.7053, 0.9158], ["Ge", 0.3602, 0.4055, 0.7289], ["Ge", 0.0884, 0.188, 0.773], ["O", 0.8669, 0.6912, 0.6458], ["Sc", 0.7354, 0.891, 0.8079], ["O", 0.96, 0.2228, 0.7593], ["Ge", 0.2194, 0.4039, 0.896], ["O", 0.4921, 0.1064, 0.754], ["O", 0.1153, 0.2239, 0.8122], ["O", 0.7177, 0.5098, 0.6893], ["O", 0.7452, 0.678, 0.8265], ["O", 0.8041, 0.008, 0.851], ["O", 0.4835, 0.5249, 0.699], ["Ge", 0.2027, 0.0071, 0.838], ["O", 0.6611, 0.0465, 0.8106], ["Sc", 0.3351, 0.5362, 0.6728], ["Sc", 0.1488, 0.1639, 0.9368], ["O", 0.4059, 0.76, 0.696], ["O", 0.2706, 0.2751, 0.7599], ["O", 0.8175, 0.1706, 0.6453]]}, "structure_after_r2scan": {"lattice_angstrom": [[9.228, 5.328, 0.0], [-9.228, 5.328, 0.0], [0.0, 0.0, 45.0]], "sites_fractional": [["Si", 0.9964, 0.5022, 0.6094], ["Si", 0.1675, 0.8351, 0.608], ["Si", 0.9995, 0.9979, 0.6081], ["Si", 0.1661, 0.3346, 0.6108], ["Si", 0.3342, 0.669, 0.6073], ["Si", 0.3315, 0.168, 0.6101], ["Si", 0.497, 0.4983, 0.6088], ["Si", 0.6616, 0.8323, 0.6102], ["Si", 0.498, 0.9992, 0.6075], ["Si", 0.6646, 0.3286, 0.6078], ["Si", 0.8358, 0.6704, 0.6087], ["Si", 0.8299, 0.1657, 0.6086], ["C", 0.1653, 0.6665, 0.5951], ["C", 0.3332, 0.0021, 0.5951], ["C", 0.1649, 0.1679, 0.5956], ["C", 0.3311, 0.4997, 0.5949], ["C", 0.4997, 0.8345, 0.5939], ["C", 0.4995, 0.3327, 0.5951], ["C", 0.666, 0.6675, 0.5963], ["C", 0.8314, 0.9984, 0.5959], ["C", 0.6649, 0.1647, 0.5939], ["C", 0.8301, 0.5001, 0.5952], ["C", 0.0005, 0.8336, 0.5938], ["C", 0.999, 0.3347, 0.5964], ["Si", 0.1662, 0.6663, 0.5531], ["Si", 0.3333, 0.0007, 0.5531], ["Si", 0.1664, 0.1671, 0.5535], ["Si", 0.3323, 0.4993, 0.5531], ["Si", 0.5003, 0.8336, 0.5526], ["Si", 0.4998, 0.333, 0.5532], ["Si", 0.6667, 0.667, 0.5536], ["Si", 0.8326, 0.9993, 0.5535], ["Si", 0.6661, 0.1661, 0.5525], ["Si", 0.8325, 0.5, 0.5532], ["Si", 1.0, 0.8332, 0.5526], ["Si", 0.0003, 0.3337, 0.5537], ["C", 0.1667, 0.5, 0.5392], ["C", 0.3333, 0.8333, 0.5392], ["C", 0.1667, 1.0, 0.5392], ["C", 0.3333, 0.3333, 0.5392], ["C", 0.5, 0.6667, 0.5392], ["C", 0.5, 0.1667, 0.5392], ["C", 0.6667, 0.5, 0.5392], ["C", 0.8333, 0.8333, 0.5392], ["C", 0.6667, 1.0, 0.5392], ["C", 0.8333, 0.3333, 0.5392], ["C", 0.0, 0.6667, 0.5392], ["C", 0.0, 0.1667, 0.5392], ["Si", 0.1667, 0.5, 0.4971], ["Si", 0.3333, 0.8333, 0.4971], ["Si", 0.1667, 1.0, 0.4971], ["Si", 0.3333, 0.3333, 0.4971], ["Si", 0.5, 0.6667, 0.4971], ["Si", 0.5, 0.1667, 0.4971], ["Si", 0.6667, 0.5, 0.4971], ["Si", 0.8333, 0.8333, 0.4971], ["Si", 0.6667, 1.0, 0.4971], ["Si", 0.8333, 0.3333, 0.4971], ["Si", 0.0, 0.6667, 0.4971], ["Si", 0.0, 0.1667, 0.4971], ["C", 0.1667, 0.6667, 0.4831], ["C", 0.3333, 0.0, 0.4831], ["C", 0.1667, 0.1667, 0.4831], ["C", 0.3333, 0.5, 0.4831], ["C", 0.5, 0.8333, 0.4831], ["C", 0.5, 0.3333, 0.4831], ["C", 0.6667, 0.6667, 0.4831], ["C", 0.8333, 0.0, 0.4831], ["C", 0.6667, 0.1667, 0.4831], ["C", 0.8333, 0.5, 0.4831], ["C", 0.0, 0.8333, 0.4831], ["C", 0.0, 0.3333, 0.4831], ["Si", 0.1667, 0.6667, 0.4411], ["Si", 0.3333, 0.0, 0.4411], ["Si", 0.1667, 0.1667, 0.4411], ["Si", 0.3333, 0.5, 0.4411], ["Si", 0.5, 0.8333, 0.4411], ["Si", 0.5, 0.3333, 0.4411], ["Si", 0.6667, 0.6667, 0.4411], ["Si", 0.8333, 0.0, 0.4411], ["Si", 0.6667, 0.1667, 0.4411], ["Si", 0.8333, 0.5, 0.4411], ["Si", 0.0, 0.8333, 0.4411], ["Si", 0.0, 0.3333, 0.4411], ["C", 1.0, 0.5, 0.4273], ["C", 0.1667, 0.8333, 0.4273], ["C", 0.0, 0.0, 0.4273], ["C", 0.1667, 0.3333, 0.4273], ["C", 0.3333, 0.6667, 0.4273], ["C", 0.3333, 0.1667, 0.4273], ["C", 0.5, 0.5, 0.4273], ["C", 0.6667, 0.8333, 0.4273], ["C", 0.5, 1.0, 0.4273], ["C", 0.6667, 0.3333, 0.4273], ["C", 0.8333, 0.6667, 0.4273], ["C", 0.8333, 0.1667, 0.4273], ["Si", 1.0, 0.5, 0.3852], ["Si", 0.1667, 0.8333, 0.3852], ["Si", 0.0, 0.0, 0.3852], ["Si", 0.1667, 0.3333, 0.3852], ["Si", 0.3333, 0.6667, 0.3852], ["Si", 0.3333, 0.1667, 0.3852], ["Si", 0.5, 0.5, 0.3852], ["Si", 0.6667, 0.8333, 0.3852], ["Si", 0.5, 1.0, 0.3852], ["Si", 0.6667, 0.3333, 0.3852], ["Si", 0.8333, 0.6667, 0.3852], ["Si", 0.8333, 0.1667, 0.3852], ["C", 0.1667, 0.6667, 0.3712], ["C", 0.3333, 0.0, 0.3712], ["C", 0.1667, 0.1667, 0.3712], ["C", 0.3333, 0.5, 0.3712], ["C", 0.5, 0.8333, 0.3712], ["C", 0.5, 0.3333, 0.3712], ["C", 0.6667, 0.6667, 0.3712], ["C", 0.8333, 0.0, 0.3712], ["C", 0.6667, 0.1667, 0.3712], ["C", 0.8333, 0.5, 0.3712], ["C", 0.0, 0.8333, 0.3712], ["C", 0.0, 0.3333, 0.3712], ["H", 0.1667, 0.6667, 0.3474], ["H", 0.3333, 0.0, 0.3474], ["H", 0.1667, 0.1667, 0.3474], ["H", 0.3333, 0.5, 0.3474], ["H", 0.5, 0.8333, 0.3474], ["H", 0.5, 0.3333, 0.3474], ["H", 0.6667, 0.6667, 0.3474], ["H", 0.8333, 0.0, 0.3474], ["H", 0.6667, 0.1667, 0.3474], ["H", 0.8333, 0.5, 0.3474], ["H", 0.0, 0.8333, 0.3474], ["H", 0.0, 0.3333, 0.3474], ["Si", 0.9996, 0.4999, 0.0004], ["Si", 0.1702, 0.8353, 0.0025], ["Si", 0.0024, 0.9969, 0.0007], ["Si", 0.1619, 0.3285, 0.9981], ["Si", 0.3323, 0.6668, 0.9999], ["Si", 0.3336, 0.1683, 0.9998], ["Si", 0.5019, 0.4962, 0.9974], ["Si", 0.6678, 0.8321, 0.0006], ["Si", 0.5018, 0.9996, 0.0017], ["Si", 0.6649, 0.3309, 0.9994], ["Si", 0.8324, 0.6637, 0.9992], ["Si", 0.8353, 0.1676, 0.0018], ["C", 0.1673, 0.667, 0.0144], ["C", 0.3363, 0.0025, 0.0141], ["C", 0.1665, 0.1662, 0.0138], ["C", 0.332, 0.498, 0.0112], ["C", 0.4998, 0.8311, 0.0143], ["C", 0.4995, 0.3318, 0.0142], ["C", 0.6662, 0.6653, 0.0129], ["C", 0.8355, 0.9995, 0.0139], ["C", 0.668, 0.1657, 0.0145], ["C", 0.8324, 0.4983, 0.0136], ["C", 0.0007, 0.8309, 0.0144], ["C", 0.0008, 0.3333, 0.0141], ["Si", 0.1665, 0.6664, 0.0562], ["Si", 0.3343, 0.0012, 0.0563], ["Si", 0.1667, 0.1671, 0.0557], ["Si", 0.3329, 0.4991, 0.0548], ["Si", 0.4998, 0.8324, 0.0561], ["Si", 0.4997, 0.3331, 0.0557], ["Si", 0.6661, 0.6659, 0.0553], ["Si", 0.8339, 0.9998, 0.056], ["Si", 0.6668, 0.1668, 0.0562], ["Si", 0.8327, 0.4996, 0.0556], ["Si", 0.9997, 0.8325, 0.0562], ["Si", 0.0002, 0.3332, 0.056], ["C", 0.1667, 0.5, 0.0698], ["C", 0.3333, 0.8333, 0.0698], ["C", 0.1667, 1.0, 0.0698], ["C", 0.3333, 0.3333, 0.0698], ["C", 0.5, 0.6667, 0.0698], ["C", 0.5, 0.1667, 0.0698], ["C", 0.6667, 0.5, 0.0698], ["C", 0.8333, 0.8333, 0.0698], ["C", 0.6667, 1.0, 0.0698], ["C", 0.8333, 0.3333, 0.0698], ["C", 0.0, 0.6667, 0.0698], ["C", 0.0, 0.1667, 0.0698], ["Si", 0.1667, 0.5, 0.1119], ["Si", 0.3333, 0.8333, 0.1119], ["Si", 0.1667, 1.0, 0.1119], ["Si", 0.3333, 0.3333, 0.1119], ["Si", 0.5, 0.6667, 0.1119], ["Si", 0.5, 0.1667, 0.1119], ["Si", 0.6667, 0.5, 0.1119], ["Si", 0.8333, 0.8333, 0.1119], ["Si", 0.6667, 1.0, 0.1119], ["Si", 0.8333, 0.3333, 0.1119], ["Si", 0.0, 0.6667, 0.1119], ["Si", 0.0, 0.1667, 0.1119], ["C", 0.1667, 0.6667, 0.1259], ["C", 0.3333, 0.0, 0.1259], ["C", 0.1667, 0.1667, 0.1259], ["C", 0.3333, 0.5, 0.1259], ["C", 0.5, 0.8333, 0.1259], ["C", 0.5, 0.3333, 0.1259], ["C", 0.6667, 0.6667, 0.1259], ["C", 0.8333, 0.0, 0.1259], ["C", 0.6667, 0.1667, 0.1259], ["C", 0.8333, 0.5, 0.1259], ["C", 0.0, 0.8333, 0.1259], ["C", 0.0, 0.3333, 0.1259], ["Si", 0.1667, 0.6667, 0.1679], ["Si", 0.3333, 0.0, 0.1679], ["Si", 0.1667, 0.1667, 0.1679], ["Si", 0.3333, 0.5, 0.1679], ["Si", 0.5, 0.8333, 0.1679], ["Si", 0.5, 0.3333, 0.1679], ["Si", 0.6667, 0.6667, 0.1679], ["Si", 0.8333, 0.0, 0.1679], ["Si", 0.6667, 0.1667, 0.1679], ["Si", 0.8333, 0.5, 0.1679], ["Si", 0.0, 0.8333, 0.1679], ["Si", 0.0, 0.3333, 0.1679], ["C", 1.0, 0.5, 0.1817], ["C", 0.1667, 0.8333, 0.1817], ["C", 0.0, 0.0, 0.1817], ["C", 0.1667, 0.3333, 0.1817], ["C", 0.3333, 0.6667, 0.1817], ["C", 0.3333, 0.1667, 0.1817], ["C", 0.5, 0.5, 0.1817], ["C", 0.6667, 0.8333, 0.1817], ["C", 0.5, 1.0, 0.1817], ["C", 0.6667, 0.3333, 0.1817], ["C", 0.8333, 0.6667, 0.1817], ["C", 0.8333, 0.1667, 0.1817], ["Si", 1.0, 0.5, 0.2238], ["Si", 0.1667, 0.8333, 0.2238], ["Si", 0.0, 0.0, 0.2238], ["Si", 0.1667, 0.3333, 0.2238], ["Si", 0.3333, 0.6667, 0.2238], ["Si", 0.3333, 0.1667, 0.2238], ["Si", 0.5, 0.5, 0.2238], ["Si", 0.6667, 0.8333, 0.2238], ["Si", 0.5, 1.0, 0.2238], ["Si", 0.6667, 0.3333, 0.2238], ["Si", 0.8333, 0.6667, 0.2238], ["Si", 0.8333, 0.1667, 0.2238], ["C", 0.1667, 0.6667, 0.2378], ["C", 0.3333, 0.0, 0.2378], ["C", 0.1667, 0.1667, 0.2378], ["C", 0.3333, 0.5, 0.2378], ["C", 0.5, 0.8333, 0.2378], ["C", 0.5, 0.3333, 0.2378], ["C", 0.6667, 0.6667, 0.2378], ["C", 0.8333, 0.0, 0.2378], ["C", 0.6667, 0.1667, 0.2378], ["C", 0.8333, 0.5, 0.2378], ["C", 0.0, 0.8333, 0.2378], ["C", 0.0, 0.3333, 0.2378], ["H", 0.1667, 0.6667, 0.2616], ["H", 0.3333, 0.0, 0.2616], ["H", 0.1667, 0.1667, 0.2616], ["H", 0.3333, 0.5, 0.2616], ["H", 0.5, 0.8333, 0.2616], ["H", 0.5, 0.3333, 0.2616], ["H", 0.6667, 0.6667, 0.2616], ["H", 0.8333, 0.0, 0.2616], ["H", 0.6667, 0.1667, 0.2616], ["H", 0.8333, 0.5, 0.2616], ["H", 0.0, 0.8333, 0.2616], ["H", 0.0, 0.3333, 0.2616], ["Ge", 0.3082, 0.3823, 0.8239], ["O", 0.0054, 0.9845, 0.6447], ["O", 0.4819, 0.1477, 0.9098], ["O", 0.3311, 0.1784, 0.6461], ["O", 0.6767, 0.0216, 0.9125], ["Ge", 0.7017, 0.1847, 0.6698], ["Sc", 0.1858, 0.6732, 0.8807], ["O", 0.0117, 0.4998, 0.9646], ["O", 0.0207, 0.6412, 0.8002], ["O", 0.2596, 0.8338, 0.8536], ["O", 0.3958, 0.7621, 0.7657], ["O", 0.0662, 0.2148, 0.898], ["Sc", 0.9947, 0.3634, 0.9352], ["O", 0.3807, 0.8394, 0.9088], ["O", 0.3076, 0.0122, 0.8029], ["O", 0.8393, 0.6205, 0.7496], ["Sc", 0.1295, 0.1498, 0.6766], ["O", 0.7807, 0.2933, 0.744], ["O", 0.6641, 0.371, 0.8616], ["O", 0.0077, 0.9921, 0.7709], ["O", 0.0618, 0.5396, 0.7399], ["O", 0.2226, 0.4322, 0.7139], ["O", 0.6615, 0.3081, 0.6445], ["O", 0.8292, 0.1632, 0.9638], ["O", 0.8657, 0.2693, 0.8506], ["Ge", 0.0213, 0.8281, 0.6646], ["O", 0.0728, 0.9479, 0.6951], ["O", 0.9737, 0.573, 0.8612], ["O", 0.1313, 0.3023, 0.9615], ["O", 0.566, 0.1931, 0.6938], ["O", 0.9777, 0.149, 0.7048], ["Ge", 0.2662, 0.7734, 0.9412], ["Sc", 0.5591, 0.9727, 0.7731], ["Sc", 0.7921, 0.974, 0.714], ["O", 0.0019, 0.6845, 0.6924], ["Ge", 0.7439, 0.085, 0.8442], ["O", 0.3102, 0.2361, 0.7013], ["Sc", 0.031, 0.0371, 0.8695], ["O", 0.5717, 0.0222, 0.8601], ["O", 0.7207, 0.3764, 0.7987], ["Ge", 0.8309, 0.3886, 0.8714], ["O", 0.5038, 0.9966, 0.6447], ["Ge", 0.5072, 0.8541, 0.6661], ["O", 0.7155, 0.9544, 0.7554], ["O", 0.3256, 0.1698, 0.963], ["Ge", 0.9481, 0.6746, 0.8306], ["O", 0.8418, 0.6717, 0.9633], ["O", 0.5401, 0.3602, 0.7381], ["Ge", 0.6093, 0.2461, 0.7317], ["Ge", 0.4496, 0.6406, 0.7801], ["Ge", 0.6479, 0.4324, 0.8257], ["O", 0.5103, 0.9931, 0.9645], ["Ge", 0.6716, 0.0045, 0.9504], ["O", 0.7945, 0.7938, 0.7148], ["Sc", 0.2863, 0.0511, 0.7621], ["O", 0.6101, 0.7455, 0.7991], ["O", 0.18, 0.5021, 0.9062], ["O", 0.654, 0.317, 0.9639], ["O", 0.4752, 0.5471, 0.7513], ["Ge", 0.8797, 0.5125, 0.6756], ["O", 0.4814, 0.4867, 0.6447], ["Sc", 0.4972, 0.3348, 0.673], ["Sc", 0.5046, 0.3166, 0.9381], ["Sc", 0.9975, 0.8087, 0.939], ["O", 0.4681, 0.3812, 0.8184], ["Sc", 0.2457, 0.7106, 0.731], ["O", 0.2962, 0.4505, 0.8584], ["O", 0.3268, 0.6799, 0.9627], ["O", 0.3373, 0.3258, 0.9136], ["O", 0.168, 0.842, 0.6443], ["O", 0.6407, 0.8273, 0.6469], ["Sc", 0.9841, 0.8102, 0.7319], ["O", 0.6506, 0.0078, 0.6895], ["O", 0.9889, 0.5152, 0.6455], ["O", 0.185, 0.8491, 0.965], ["O", 0.8604, 0.3406, 0.6884], ["O", 0.014, 0.9869, 0.9643], ["O", 0.8514, 0.3683, 0.9081], ["O", 0.1917, 0.8608, 0.7426], ["Sc", 0.9962, 0.3361, 0.7243], ["O", 0.0289, 0.8618, 0.8389], ["Sc", 0.8922, 0.4899, 0.7702], ["O", 0.0404, 0.9572, 0.908], ["Ge", 0.5203, 0.0216, 0.8976], ["O", 0.3047, 0.514, 0.8011], ["O", 0.1753, 0.3399, 0.6478], ["Sc", 0.6669, 0.5823, 0.724], ["O", 0.6734, 0.8518, 0.9637], ["O", 0.3524, 0.6839, 0.6437], ["O", 0.2365, 0.1052, 0.8587], ["O", 0.5081, 0.48, 0.9622], ["O", 0.1091, 0.7093, 0.9182], ["Ge", 0.356, 0.3811, 0.728], ["Ge", 0.0945, 0.1855, 0.7764], ["O", 0.8607, 0.6873, 0.6454], ["Sc", 0.7943, 0.9221, 0.7953], ["O", 0.9963, 0.2634, 0.7661], ["Ge", 0.2348, 0.3798, 0.8937], ["O", 0.4868, 0.0855, 0.7513], ["O", 0.1473, 0.2209, 0.8148], ["O", 0.7145, 0.4894, 0.6886], ["O", 0.7638, 0.6233, 0.8306], ["O", 0.845, 0.9949, 0.8441], ["O", 0.4801, 0.5006, 0.6982], ["Ge", 0.2313, 0.966, 0.8379], ["O", 0.6986, 0.0477, 0.8066], ["Sc", 0.3361, 0.523, 0.6726], ["Sc", 0.1539, 0.1484, 0.936], ["O", 0.3999, 0.7438, 0.6962], ["O", 0.2643, 0.2443, 0.7586], ["O", 0.8149, 0.1586, 0.6446]]}, "definitions": "The barrier for holes is the channel's valence edge less the insulator's, and that for electrons is the insulator's conduction edge less the channel's. By our own rule, the glass's valence edge passes over one filled level for every 20 anions, which in oxides usually puts it 0.2 to 0.7 eV under the highest, and with nitrogen can put it further. Its conduction edge passes over up to as many empty levels that are spread over fewer than ten atoms.", "run_times": ["r²SCAN and HSE06 on the channel's crystal (8 atoms): 8 s on 16 vCPUs (Intel Xeon).", "melt, quench and vibrations of the glass with PET-MAD, 6 runs (110 atoms): 2,510 to 2,590 s each on 4 vCPUs (AMD EPYC).", "r²SCAN relaxation of the glass in the DFT code, 6 runs (110 atoms): 174 to 908 s each on 16 vCPUs (AMD EPYC, Intel Xeon).", "levels of the glass in the DFT code, once with HSE06 and twice with dielectric-dependent PBE0, 6 runs (110 atoms): 329 to 1,428 s each on 16 vCPUs (AMD EPYC).", "melt and quench of the insulator on the channel with PET-MAD, 10 runs (279 atoms): 670 to 2,472 s each on 16 vCPUs (AMD EPYC, Intel Xeon).", "r²SCAN relaxation of the stack in the DFT code, 10 runs (375 atoms): 186 to 394 s each on 16 vCPUs (AMD EPYC, Intel Xeon)."]}